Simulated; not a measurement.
{"formula": "BaYbAgS3", "space_group": "C2/m", "property": "Bader charges", "method": {"name": "r²SCAN, with Bader's analysis of the density", "program": "our DFT code", "known_error": "In our tests on over 100 crystals, our DFT code's and VASP's mean charges of an element differed by 0.01 e in the median, and by about 0.3 e at most, in perchlorates, where our DFT code's match a calculation with all the electrons."}, "notes": ["Sites are numbered by element in the order of the structure's list, and are given only where an element's atoms differ by 0.05 e or more.", "A Bader charge is not an oxidation state: in a salt it's usually smaller, and in an alloy it also counts how the atoms share the space.", "Our own script averages the atoms' charges, and gives any maximum of the density on a bond between two like atoms of a non-metal or metalloid to those atoms.", "Electrons between the atoms, as in an electride, count as an atom's unless the density has a maximum there.", "The values leave out spin–orbit coupling.", "The remaining notes are on the crystal's structure and ground state.", "r²SCAN binds trivalent Yb too weakly, by about 0.6 eV for each Yb atom beyond its usual error, and divalent YbCl₂ by 0.4, in our tests against measurement. It also puts Yb's filled 4f levels too high, which narrows the gap of a compound of divalent Yb or closes it.", "r²SCAN can give a metal moments that are too large, or that the real one lacks, and can choose the wrong order."], "caution": "The crystal's structure or ground state is in some doubt; see the notes after the results.", "structure": {"cell": {"a": 17.253, "b": 4.065, "c": 8.585, "beta": 104.03}, "sites": [["Ag", "4i", 0.007, 0, 0.7042], ["Ba", "4i", 0.3618, 0, 0.9319], ["Yb", "4i", 0.3352, 0, 0.4196], ["S", "2a", 0, 0, 0], ["S", "2d", 0, 0.5, 0.5], ["S", "4i", 0.1711, 0, 0.7981], ["S", "4i", 0.1708, 0, 0.3678]], "relaxed_in": "r²SCAN", "starting_structure": "a guess, made by putting other elements into another crystal's structure, and relaxing or resizing it with learned potentials"}, "values": {"mean_charges_e": {"Ag": 0.44, "Ba": 1.47, "Yb": 1.83, "S": -1.25}, "charges_of_unlike_sites_e": {"S1": -1.14, "S2": -1.05, "S3": -1.32, "S4": -1.33}, "mean_basin_volumes_Å3": {"Ag": 20.6, "Ba": 25.9, "Yb": 14.9, "S": 28.2}}, "ground_state": {"method": "r²SCAN", "program": "our DFT code", "energy_above_hull_meV_per_atom": 0, "magnetic_order": "antiferromagnetic", "kind_of_order_is_decided_in_this_method": false}, "notes_on_the_results": {"notes": ["The remaining notes are on the crystal's structure and ground state.", "The magnetic order is undecided, since the lowest states are too close to rank with confidence.", "With an open 4f shell on Yb, the crystal may really have a gap: in our tests r²SCAN left none in NaYbS₂, to which HSE06 gave 2.2 eV."]}, "run_times": {"this_property": ["Our DFT code, r²SCAN single point with Bader charges (24 atoms, 144 k-points, spin-polarised): 3.3 min on 16 vCPUs (Intel Xeon)."]}}